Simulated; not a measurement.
{"formula": "SrHf(PO4)2", "space_group": "C2/m", "property": "orbital make-up of the electronic states", "method": {"name": "r²SCAN, with Löwdin's projections of the states", "program": "our DFT code", "known_error": "In our tests on 61 crystals, our DFT code and VASP agreed within 0.05 eV on a centre and 1 point on a share nine times in ten, but another choice of orbitals often changes a share by 10 to 60% of itself, and typically moves a centre by 0.1 eV, or by 0.3 for an early metal's d and 0.7 for a metal's p."}, "notes": ["Our DFT code projects the states on free atoms' orbitals, made orthogonal by Löwdin's method, and our own script averages over energy, so counts and shares are approximate.", "A shell's centre is the mean energy of the middle 80% of its filled states, over all its element's atoms, and its marks are the means around their 10% and 90% points. Its count includes its share of the bonds, so a formally empty shell has one too.", "What a shell has below the lowest energy that is counted, as in the 2s bands of N, O and F, is left out, so its count can be short.", "Energies are from the valence-band top, and states are counted down to −12 eV. A shell may have gaps between its marks, so its centre is a mean and needn't be a level. Weight in a distant band can pull a mark far out, and the centre too.", "The shares of the highest filled and the lowest empty state are means over any states that are degenerate with them. Those within 0.3 eV can differ, since a flatter band nearby can outweigh that state.", "The rest of the states lies in shells that aren't named, such as most elements' outer s, or in no orbital, as between the atoms. Most metals' empty p shells aren't projected on, so their neighbours' counts and shares take in part of that weight.", "The empty d shell of Sr is projected on for the shares, and not for the counts.", "The d shell of Sr is wide enough to take in part of the neighbours' states, so its weight in the filled states can be too high.", "These states are calculated without spin–orbit coupling, which would split Hf 5d.", "The remaining notes are on the crystal's structure and ground state.", "The gap in r²SCAN is typically 20 to 30% too narrow, by our tests."], "structure": {"cell": {"a": 8.315, "b": 5.318, "c": 7.528, "beta": 92.39}, "sites": [["Sr", "2a", 0, 0, 0], ["Hf", "2c", 0, 0, 0.5], ["P", "4i", 0.3636, 0, 0.7277], ["O", "4i", 0.2358, 0, 0.575], ["O", "4i", 0.2985, 0, 0.9111], ["O", "8j", 0.0304, 0.2625, 0.2977]], "relaxed_in": "r²SCAN", "starting_structure": "a calculated one, made by putting other elements into a structure from the Materials Project or the Crystallography Open Database and relaxing it with the learned potential PET-OMat"}, "values": {"filled_shells": {"Hf 5d": {"electrons_per_atom": 1.7, "centre_eV": -4.13, "lower_mark_eV": -7.4, "upper_mark_eV": -1.3}, "P 3p": {"electrons_per_atom": 1.0, "centre_eV": -4.89, "lower_mark_eV": -6.3, "upper_mark_eV": -2.3}, "O 2p": {"electrons_per_atom": 5.0, "centre_eV": -2.64, "lower_mark_eV": -6.1, "upper_mark_eV": -0.5}}, "shares_within_0.3_eV_of_the_valence_band_top_percent": {"O 2p": 97, "P 3p": 1, "the rest": 2}, "shares_within_0.3_eV_of_the_conduction_band_bottom_percent": {"Hf 5d": 77, "O 2p": 8, "P 3p": 3, "Sr 4d": 3, "the rest": 10}, "shares_of_the_highest_filled_state_percent": {"O 2p": 97, "Hf 5d": 1, "the rest": 1}, "shares_of_the_lowest_empty_state_percent": {"Hf 5d": 77, "O 2p": 7, "Sr 4d": 5, "P 3p": 1, "the rest": 10}}, "ground_state": {"method": "r²SCAN", "program": "our DFT code", "energy_above_hull_meV_per_atom": 9, "magnetic_order": "none"}, "run_times": {"this_property": ["Our DFT code, r²SCAN single point with density of states, 2 runs (12 atoms, 144 k-points, 1,352-point k-mesh for the density of states): 20 to 24 s each on 16 vCPUs (AMD EPYC).", "Of these, the runs added for the analysis of the shells (methods run: r²SCAN) used 6.4 vCPU-minutes.", "Of these, the runs added for the analysis of the band edges (methods run: r²SCAN) used 5.3 vCPU-minutes.", "A calculation may also rest on runs that weren't added for it."]}}